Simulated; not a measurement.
{"formula": "MgNiSn", "space_group": "F-43m", "property": "optical response and colour of a metal", "method": {"name": "r²SCAN", "program": "dft", "known_error": "In our tests on 21 metals, its reflectance near 633 nm missed the measured one by 4 percentage points in the median, but by 19 to 28 in copper, TiN and AuAl₂, and in an earlier test by 38 in VN."}, "notes": ["The spectrum is that of independent particles, without local fields or spin–orbit coupling. The free electrons' damping isn't calculated, but taken as 0.1 eV. The transitions between bands are smeared by 0.1 eV, and their lifetimes, which would smooth peaks and dips, are left out.", "A reflectance is a flat surface's at normal incidence, and the colour is that of its mirror reflection in daylight. They and ε are means over polarisations. The film is free-standing and has that mean ε, and the sunlight is AM1.5G. The sphere is far smaller than the wavelength, and a value for a range is a mean over photon energy. The dip is the lowest clear local minimum from 390 to 750 nm, and its place is only rough.", "The lowest plasmon is taken as the first energy at which ε₁ rises through zero with an ε₂ under 2, or under 5 if that zero is sharp. The strongest peak of energy loss can lie far higher. Over 8 eV ε₁ often grazes zero, so the plasmon can be many eV wide, and another zero could have counted. Its energy hasn't been tested against measurement."], "caution": "The crystal's structure or ground state is in some doubt; see the notes after the results.", "values": {"unscreened_plasma_energy_of_free_electrons_eV": 7.04, "lowest_plasmon_eV": 14.3, "interband_onset_eV": null, "reflectance_percent": {"450 nm": 40, "550 nm": 50, "633 nm": 61, "650 nm": 62}, "permittivity_at_633_nm": {"ε1": -6.8, "ε2": 8.8}, "dip_in_reflectance": {"wavelength_nm": 410, "reflectance_percent": 31}, "interband_ε2": {"0.5 eV": 54, "0.75 eV": 28, "1 eV": 9.5, "1.25 eV": 5.5, "1.5 eV": 7.3, "2 eV": 7.9, "3 eV": 7.2, "5 eV": 5.8}, "plasmonic_quality_−ε1/ε2_at_633_nm": 0.77, "colour_CIELAB": {"L*": 77, "a*": 4, "b*": 12, "C*": 13}, "sunlight_absorbed_by_an_opaque_piece_percent": 31, "daylight_through_a_10_nm_film_percent": 44, "absorption_of_a_small_sphere_in_water_um2_per_um3": {"400 to 700 nm": 27, "700 to 1350 nm": 5.1}, "mean_interband_ε2_from_800_to_2500_nm": 17}, "structure": {"cell": {"a": 6.065}, "sites": [["Mg", "4a", 0, 0, 0], ["Ni", "4c", 0.25, 0.25, 0.25], ["Sn", "4b", 0.5, 0.5, 0.5]], "relaxed_in": "r²SCAN", "starting_structure": "a calculated one from the Open Quantum Materials Database"}, "ground_state": {"method": "r²SCAN", "program": "dft", "energy_above_hull_meV_per_atom": 26, "magnetic_order": "none"}, "notes_on_the_results": {"notes": ["The mean ε₁ first rises through zero at 2.83 eV, but with an ε₂ of 6.9 that is too damped to count as a plasmon. The lowest zero that is sharp, or has little loss, is the plasmon at 14.30 eV.", "Up to 8 eV, the mean ε₂ of the transitions between bands has local peaks of 56 at 0.5 eV, 8.4 at 1.8 eV and 17 at 3.4 eV. It is already over 1 at 0.3 eV, the lowest energy that is looked at, so no onset is given. A clear window, in which it stays under 1 just above the plasmon, is looked for only where the plasmon lies under 5 eV.", "Between 0.5 and 5 eV, a small sphere of it in water absorbs with its most prominent peak at 2.76 eV, where its cross-section for each volume is 36 μm² per μm³ and ε is −0.97 + 7.3i. By 5 eV that cross-section has risen further, to 82. The sphere's plasmon needs ε₁ near −3.5 and a small ε₂.", "The remaining notes are on the crystal's structure and ground state.", "The crystal lies 26 meV per atom above another structure of this formula, one from Alexandria in space group Pnma."]}, "run_times": {"this_property": ["r²SCAN single point with independent-particle optics (3 atoms, 1,024 k-points, 45 bands, k·p interpolation between the k-points): 26 s on 4 vCPUs (Intel Xeon)."]}}